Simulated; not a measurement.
{"formula": "MgFe2O4", "space_group": "Imma", "property": "the elastic constants, and the bulk, shear and Young's moduli", "method": {"name": "small strains, starting from the crystal as relaxed in vdW-DF-cx", "program": "VASP 6.6.1", "run_in": "vdW-DF-cx", "as_run": ["VASP strained the relaxed crystal, in vdW-DF-cx."], "in_general": "The cell is strained slightly along each independent direction, its atoms are relaxed, and the elastic constants are read from the stresses, in the ground state's own method and magnetic order. The moduli are Hill's means for a dense polycrystal at 0 K. They say how a perfect crystal gives at first, and nothing of when it yields or breaks. Our DFT code, VASP or ABINIT gives the forces and stresses, and our own scripts fit the constants to them. Outside our DFT code they also relax the atoms, and they correct VASP's stress for its cutoff.", "caveats": ["The ground state's runs didn't search the filling of the open d or f shell, so a state of lower energy, perhaps with a gap, may have been missed.", "The real crystal is a cubic spinel that is mostly inverse, with Mg and Fe mixed on the octahedral sites. This is an ordered model of the wholly inverse one, in Imma, whose a and b axes lie at 45° to the cube's."]}, "notes": ["VASP strained the relaxed crystal, in vdW-DF-cx."], "structure": {"cell": {"a": 5.849, "b": 5.954, "c": 8.267}, "sites": [["Mg", "4a", 0, 0, 0], ["Fe", "4c", 0.25, 0.25, 0.25], ["Fe", "4e", 0, 0.25, 0.6217], ["O", "8h", 0, 0.0112, 0.2516], ["O", "8i", 0.2422, 0.25, 0.0148]], "relaxed_in": "vdW-DF-cx", "starting_structure": "a guess, made by putting its elements into the structure of NiFe2O4 from the Materials Project"}, "values": {"bulk_modulus_in_GPa": null, "shear_modulus_in_GPa": null, "Young's_modulus_in_GPa": null}, "notes_on_the_results": {"notes": ["Stiffness: no result. A strained cell's calculation didn't finish."]}, "run_times": {"this_calculation": ["The learned potential PET-OMat, finite-difference Hessian to precondition DFT's relaxation, 2 runs (14 atoms): 12 to 14 s each on 4 vCPUs (AMD EPYC).", "VASP, vdW-DF-cx relaxation in a fixed cell for the elastic constants (14 atoms, 10×10×10 k-mesh, spin-polarised, 4 steps): 65 min on 16 vCPUs (AMD EPYC).", "VASP, vdW-DF-cx relaxation in a fixed cell for the elastic constants, unfinished (14 atoms, 10×10×10 k-mesh, spin-polarised): 11 h on 16 vCPUs (Intel Xeon).", "Together these used 189 vCPU-hours."]}}